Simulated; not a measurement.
{"material": "Au in Ti", "family": "solutes and basal stacking faults in ruthenium and titanium", "design": {"metal": "Ti", "solute": "Au"}, "subject": "A solute's effect on the basal stacking fault I₂ of an hcp metal", "method": "The DFT code: r²SCAN with PAW at 420 eV and Gaussian smearing of 0.2 eV, extrapolated to none. Periodic stacks of six basal layers of four atoms, with and without the intrinsic fault I₂, have their atoms relaxed in a fixed cell, on a mesh of 17×17×6 k-points in Ru and 15×15×6 in Ti. A solute's volume comes from the stress in a crystal of 96 atoms, which the learned potential PET-OMat (for Ru) or PET-MAD (for Ti) relaxes first. V, Cr, Mn, Fe and Co are given a starting spin. If that potential finds that a rattle lowers any stack with the solute, all four start from its rattled minima, on a coarser mesh.", "check_against_measurements": {"summary": "No measured slope was found for any hcp metal, so the checks are on others. Five solutes' slopes in Cu and Ag were off by 60% of their size, and the ratio between two pure fcc metals' faults by about 30%. A sixth slope, of Mg in Al (Kritzinger 1967), whose measured change is within its own error, was missed by 36 mJ/m² for each at.%. The one hcp metal with a measured fault, Co, came out with the wrong sign (−75 mJ/m², against 27, Korner 1983), and so isn't offered.", "properties": {"slope of the stacking-fault energy": {"bar": "unchecked", "least_change_taken_as_resolved": "20 mJ/m² per at.%"}}}, "limits": "All is at 0 K. The solute takes the place of a metal atom and lies at random, so it doesn't gather at the fault, and whether it would dissolve or precipitate isn't tested. Each solute has six images of itself two bond lengths away in its layer, with their spins parallel, and the slope is that between 0 and 4.2 at.%. A solute with spin starts from one state in each cell, and no lower one is sought.", "values": [{"property": "volume that one dissolved atom adds", "value": -1.833, "unit": "Å³"}, {"property": "stacking-fault energy of the pure metal", "value": 349.498, "unit": "mJ/m²"}, {"property": "slope of the stacking-fault energy", "value": -19.159, "unit": "mJ/m² per at.%"}], "report": "Ti is hcp here, with a = 2.935 Å, c = 4.637 Å and a bulk modulus of 118 GPa.\nIn the grain, Au (in place of one Ti, 12 neighbours at 2.87–2.93 Å and the next at 4.16) changes the volume by -1.83 Å³, or -11% of one Ti atom's. The learned potential PET-MAD relaxed that cell, and r²SCAN relaxed it further.\nAt 0 K, the intrinsic stacking fault of pure Ti costs 349.5 mJ/m². With Au as a quarter of the first, second or third layer from the fault, it costs 233.0, 235.7 or 340.3. Their mean, 269.7, stands for a random solution of 4.2 at.%, at that solution's own volume, so each at.% changes the fault's energy by -19.16 mJ/m².", "cells": [{"cell": "clean grain", "k_mesh": [5, 5, 4], "energy_eV": -240419.26746947475, "stress_GPa": [[-0.0823, -0.0, 0.0], [-0.0, -0.0823, 0.0], [0.0, 0.0, -0.0944]], "total_site_moment_bohr_magnetons": 0.0, "start_made_by": "the ideal lattice", "start_angstrom": {"symbols": ["Ti", "Ti", "Ti", "Ti", "Ti", "Ti", "Ti", "Ti", "Ti", "Ti", "Ti", "Ti", "Ti", "Ti", "Ti", "Ti", "Ti", "Ti", "Ti", "Ti", "Ti", "Ti", "Ti", "Ti", "Ti", "Ti", "Ti", "Ti", "Ti", "Ti", "Ti", "Ti", "Ti", "Ti", "Ti", "Ti", "Ti", "Ti", "Ti", "Ti", "Ti", "Ti", "Ti", "Ti", "Ti", "Ti", "Ti", "Ti", "Ti", "Ti", "Ti", "Ti", "Ti", "Ti", "Ti", "Ti", "Ti", "Ti", "Ti", "Ti", "Ti", "Ti", "Ti", "Ti", "Ti", "Ti", "Ti", "Ti", "Ti", "Ti", "Ti", "Ti", "Ti", "Ti", "Ti", "Ti", "Ti", "Ti", "Ti", "Ti", "Ti", "Ti", "Ti", "Ti", "Ti", "Ti", "Ti", "Ti", "Ti", "Ti", "Ti", "Ti", "Ti", "Ti", "Ti", "Ti"], "cell": [[11.7404, 0.0, 0.0], [-5.8702, 10.167485, 0.0], [0.0, 0.0, 13.9107]], "positions": [[0.0, 0.0, 0.0], [0.0, 1.694581, 2.31845], [0.0, 0.0, 4.6369], [0.0, 1.694581, 6.95535], [0.0, 0.0, 9.2738], [0.0, 1.694581, 11.59225], [-1.46755, 2.541871, 0.0], [-1.46755, 4.236452, 2.31845], [-1.46755, 2.541871, 4.6369], [-1.46755, 4.236452, 6.95535], [-1.46755, 2.541871, 9.2738], [-1.46755, 4.236452, 11.59225], [-2.9351, 5.083742, 0.0], [-2.9351, 6.778323, 2.31845], [-2.9351, 5.083742, 4.6369], [-2.9351, 6.778323, 6.95535], [-2.9351, 5.083742, 9.2738], [-2.9351, 6.778323, 11.59225], [-4.40265, 7.625613, 0.0], [-4.40265, 9.320194, 2.31845], [-4.40265, 7.625613, 4.6369], [-4.40265, 9.320194, 6.95535], [-4.40265, 7.625613, 9.2738], [-4.40265, 9.320194, 11.59225], [2.9351, 0.0, 0.0], [2.9351, 1.694581, 2.31845], [2.9351, 0.0, 4.6369], [2.9351, 1.694581, 6.95535], [2.9351, 0.0, 9.2738], [2.9351, 1.694581, 11.59225], [1.46755, 2.541871, 0.0], [1.46755, 4.236452, 2.31845], [1.46755, 2.541871, 4.6369], [1.46755, 4.236452, 6.95535], [1.46755, 2.541871, 9.2738], [1.46755, 4.236452, 11.59225], [0.0, 5.083742, 0.0], [0.0, 6.778323, 2.31845], [0.0, 5.083742, 4.6369], [0.0, 6.778323, 6.95535], [0.0, 5.083742, 9.2738], [0.0, 6.778323, 11.59225], [-1.46755, 7.625613, 0.0], [-1.46755, 9.320194, 2.31845], [-1.46755, 7.625613, 4.6369], [-1.46755, 9.320194, 6.95535], [-1.46755, 7.625613, 9.2738], [-1.46755, 9.320194, 11.59225], [5.8702, 0.0, 0.0], [5.8702, 1.694581, 2.31845], [5.8702, 0.0, 4.6369], [5.8702, 1.694581, 6.95535], [5.8702, 0.0, 9.2738], [5.8702, 1.694581, 11.59225], [4.40265, 2.541871, 0.0], [4.40265, 4.236452, 2.31845], [4.40265, 2.541871, 4.6369], [4.40265, 4.236452, 6.95535], [4.40265, 2.541871, 9.2738], [4.40265, 4.236452, 11.59225], [2.9351, 5.083742, 0.0], [2.9351, 6.778323, 2.31845], [2.9351, 5.083742, 4.6369], [2.9351, 6.778323, 6.95535], [2.9351, 5.083742, 9.2738], [2.9351, 6.778323, 11.59225], [1.46755, 7.625613, 0.0], [1.46755, 9.320194, 2.31845], [1.46755, 7.625613, 4.6369], [1.46755, 9.320194, 6.95535], [1.46755, 7.625613, 9.2738], [1.46755, 9.320194, 11.59225], [8.8053, 0.0, 0.0], [8.8053, 1.694581, 2.31845], [8.8053, 0.0, 4.6369], [8.8053, 1.694581, 6.95535], [8.8053, 0.0, 9.2738], [8.8053, 1.694581, 11.59225], [7.33775, 2.541871, 0.0], [7.33775, 4.236452, 2.31845], [7.33775, 2.541871, 4.6369], [7.33775, 4.236452, 6.95535], [7.33775, 2.541871, 9.2738], [7.33775, 4.236452, 11.59225], [5.8702, 5.083742, 0.0], [5.8702, 6.778323, 2.31845], [5.8702, 5.083742, 4.6369], [5.8702, 6.778323, 6.95535], [5.8702, 5.083742, 9.2738], [5.8702, 6.778323, 11.59225], [4.40265, 7.625613, 0.0], [4.40265, 9.320194, 2.31845], [4.40265, 7.625613, 4.6369], [4.40265, 9.320194, 6.95535], [4.40265, 7.625613, 9.2738], [4.40265, 9.320194, 11.59225]]}, "relaxed_by_dft_angstrom": {"symbols": ["Ti", "Ti", "Ti", "Ti", "Ti", "Ti", "Ti", "Ti", "Ti", "Ti", "Ti", "Ti", "Ti", "Ti", "Ti", "Ti", "Ti", "Ti", "Ti", "Ti", "Ti", "Ti", "Ti", "Ti", "Ti", "Ti", "Ti", "Ti", "Ti", "Ti", "Ti", "Ti", "Ti", "Ti", "Ti", "Ti", "Ti", "Ti", "Ti", "Ti", "Ti", "Ti", "Ti", "Ti", "Ti", "Ti", "Ti", "Ti", "Ti", "Ti", "Ti", "Ti", "Ti", "Ti", "Ti", "Ti", "Ti", "Ti", "Ti", "Ti", "Ti", "Ti", "Ti", "Ti", "Ti", "Ti", "Ti", "Ti", "Ti", "Ti", "Ti", "Ti", "Ti", "Ti", "Ti", "Ti", "Ti", "Ti", "Ti", "Ti", "Ti", "Ti", "Ti", "Ti", "Ti", "Ti", "Ti", "Ti", "Ti", "Ti", "Ti", "Ti", "Ti", "Ti", "Ti", "Ti"], "cell": [[11.7404, 0.0, 0.0], [-5.8702, 10.167485, 0.0], [0.0, 0.0, 13.9107]], "positions": [[-0.0, -0.0, -0.0], [0.0, 1.694581, 2.31845], [-0.0, -0.0, 4.6369], [0.0, 1.694581, 6.95535], [-0.0, -0.0, 9.2738], [0.0, 1.694581, 11.59225], [-1.46755, 2.541871, -0.0], [-1.46755, 4.236452, 2.31845], [-1.46755, 2.541871, 4.6369], [-1.46755, 4.236452, 6.95535], [-1.46755, 2.541871, 9.2738], [-1.46755, 4.236452, 11.59225], [-2.9351, 5.083742, -0.0], [-2.9351, 6.778323, 2.31845], [-2.9351, 5.083742, 4.6369], [-2.9351, 6.778323, 6.95535], [-2.9351, 5.083742, 9.2738], [-2.9351, 6.778323, 11.59225], [-4.40265, 7.625613, -0.0], [-4.40265, 9.320194, 2.31845], [-4.40265, 7.625613, 4.6369], [-4.40265, 9.320194, 6.95535], [-4.40265, 7.625613, 9.2738], [-4.40265, 9.320194, 11.59225], [2.9351, -0.0, -0.0], [2.9351, 1.694581, 2.31845], [2.9351, -0.0, 4.6369], [2.9351, 1.694581, 6.95535], [2.9351, -0.0, 9.2738], [2.9351, 1.694581, 11.59225], [1.46755, 2.541871, -0.0], [1.46755, 4.236452, 2.31845], [1.46755, 2.541871, 4.6369], [1.46755, 4.236452, 6.95535], [1.46755, 2.541871, 9.2738], [1.46755, 4.236452, 11.59225], [-0.0, 5.083742, -0.0], [-0.0, 6.778323, 2.31845], [-0.0, 5.083742, 4.6369], [-0.0, 6.778323, 6.95535], [-0.0, 5.083742, 9.2738], [-0.0, 6.778323, 11.59225], [-1.46755, 7.625613, -0.0], [-1.46755, 9.320194, 2.31845], [-1.46755, 7.625613, 4.6369], [-1.46755, 9.320194, 6.95535], [-1.46755, 7.625613, 9.2738], [-1.46755, 9.320194, 11.59225], [5.8702, -0.0, -0.0], [5.8702, 1.694581, 2.31845], [5.8702, -0.0, 4.6369], [5.8702, 1.694581, 6.95535], [5.8702, -0.0, 9.2738], [5.8702, 1.694581, 11.59225], [4.40265, 2.541871, -0.0], [4.40265, 4.236452, 2.31845], [4.40265, 2.541871, 4.6369], [4.40265, 4.236452, 6.95535], [4.40265, 2.541871, 9.2738], [4.40265, 4.236452, 11.59225], [2.9351, 5.083742, -0.0], [2.9351, 6.778323, 2.31845], [2.9351, 5.083742, 4.6369], [2.9351, 6.778323, 6.95535], [2.9351, 5.083742, 9.2738], [2.9351, 6.778323, 11.59225], [1.46755, 7.625613, -0.0], [1.46755, 9.320194, 2.31845], [1.46755, 7.625613, 4.6369], [1.46755, 9.320194, 6.95535], [1.46755, 7.625613, 9.2738], [1.46755, 9.320194, 11.59225], [8.8053, -0.0, -0.0], [8.8053, 1.694581, 2.31845], [8.8053, -0.0, 4.6369], [8.8053, 1.694581, 6.95535], [8.8053, -0.0, 9.2738], [8.8053, 1.694581, 11.59225], [7.33775, 2.541871, -0.0], [7.33775, 4.236452, 2.31845], [7.33775, 2.541871, 4.6369], [7.33775, 4.236452, 6.95535], [7.33775, 2.541871, 9.2738], [7.33775, 4.236452, 11.59225], [5.8702, 5.083742, -0.0], [5.8702, 6.778323, 2.31845], [5.8702, 5.083742, 4.6369], [5.8702, 6.778323, 6.95535], [5.8702, 5.083742, 9.2738], [5.8702, 6.778323, 11.59225], [4.40265, 7.625613, -0.0], [4.40265, 9.320194, 2.31845], [4.40265, 7.625613, 4.6369], [4.40265, 9.320194, 6.95535], [4.40265, 7.625613, 9.2738], [4.40265, 9.320194, 11.59225]]}}, {"cell": "grain with one Au", "site": "in place of one Ti, 12 neighbours at 2.87–2.93 Å and the next at 4.16", "energy_from_the_grain_eV": 0.0, "k_mesh": [5, 5, 4], "energy_eV": -251079.27013390325, "stress_GPa": [[0.1084, 0.0, -0.0], [0.0, 0.1084, -0.0], [-0.0, -0.0, -0.0866]], "total_site_moment_bohr_magnetons": 0.0, "start_made_by": "relaxation in the learned potential PET-MAD", "start_angstrom": {"symbols": ["Au", "Ti", "Ti", "Ti", "Ti", "Ti", "Ti", "Ti", "Ti", "Ti", "Ti", "Ti", "Ti", "Ti", "Ti", "Ti", "Ti", "Ti", "Ti", "Ti", "Ti", "Ti", "Ti", "Ti", "Ti", "Ti", "Ti", "Ti", "Ti", "Ti", "Ti", "Ti", "Ti", "Ti", "Ti", "Ti", "Ti", "Ti", "Ti", "Ti", "Ti", "Ti", "Ti", "Ti", "Ti", "Ti", "Ti", "Ti", "Ti", "Ti", "Ti", "Ti", "Ti", "Ti", "Ti", "Ti", "Ti", "Ti", "Ti", "Ti", "Ti", "Ti", "Ti", "Ti", "Ti", "Ti", "Ti", "Ti", "Ti", "Ti", "Ti", "Ti", "Ti", "Ti", "Ti", "Ti", "Ti", "Ti", "Ti", "Ti", "Ti", "Ti", "Ti", "Ti", "Ti", "Ti", "Ti", "Ti", "Ti", "Ti", "Ti", "Ti", "Ti", "Ti", "Ti", "Ti"], "cell": [[11.7404, 0.0, 0.0], [-5.8702, 10.167485, 0.0], [0.0, 0.0, 13.9107]], "positions": [[0.000944, 0.003896, 0.004883], [0.000944, 1.6772, 2.327322], [0.000944, 0.003896, 4.600378], [0.000944, 1.694449, 6.960233], [0.000944, 0.003896, 9.320088], [0.000944, 1.6772, 11.593144], [-1.509372, 2.509659, 0.004883], [-1.461954, 4.226332, 2.317879], [-1.459574, 2.547387, 4.643199], [-1.464618, 4.242152, 6.960233], [-1.459574, 2.547387, 9.277267], [-1.461954, 4.226332, 11.602587], [-2.923609, 5.093728, 0.004883], [-2.943968, 6.793256, 2.317879], [-2.936211, 5.086452, 4.635429], [-2.9316, 6.783039, 6.960233], [-2.936211, 5.086452, 9.285038], [-2.943968, 6.793256, 11.602587], [-4.454359, 7.610527, 0.004883], [-4.420132, 9.334729, 2.327322], [-4.396787, 7.63479, 4.643199], [-4.405194, 9.326105, 6.960233], [-4.396787, 7.63479, 9.277267], [-4.420132, 9.334729, 11.593144], [2.926157, 0.058986, 0.004883], [2.958254, 1.7113, 2.348445], [2.933931, -0.003004, 4.643199], [2.935272, 1.698031, 6.960233], [2.933931, -0.003004, 9.277267], [2.958254, 1.7113, 11.572021], [1.51126, 2.509659, 0.004883], [1.463842, 4.226332, 2.317879], [1.461462, 2.547387, 4.643199], [1.466506, 4.242152, 6.960233], [1.461462, 2.547387, 9.277267], [1.463842, 4.226332, 11.602587], [0.000944, 5.052793, 0.004883], [0.000944, 6.782219, 2.30003], [0.000944, 5.093135, 4.635475], [0.000944, 6.782219, 6.960233], [0.000944, 5.093135, 9.284991], [0.000944, 6.782219, 11.620436], [-1.496783, 7.646932, 0.004883], [-1.48107, 9.32707, 2.317879], [-1.461846, 7.626762, 4.635475], [-1.466038, 9.321467, 6.960233], [-1.461846, 7.626762, 9.284991], [-1.48107, 9.32707, 11.602587], [5.871144, -0.008283, 0.004883], [5.871144, 1.698571, 2.316828], [5.871144, 0.006268, 4.635429], [5.871144, 1.694722, 6.960233], [5.871144, 0.006268, 9.285038], [5.871144, 1.698571, 11.603639], [4.389936, 2.537882, 0.004883], [4.403675, 4.240301, 2.316828], [4.408865, 2.54881, 4.64879], [4.400343, 4.242225, 6.960233], [4.408865, 2.54881, 9.271676], [4.403675, 4.240301, 11.603639], [2.925497, 5.093728, 0.004883], [2.945856, 6.793256, 2.317879], [2.938099, 5.086452, 4.635429], [2.933488, 6.783039, 6.960233], [2.938099, 5.086452, 9.285038], [2.945856, 6.793256, 11.602587], [1.498671, 7.646932, 0.004883], [1.482959, 9.32707, 2.317879], [1.463734, 7.626762, 4.635475], [1.467926, 9.321467, 6.960233], [1.463734, 7.626762, 9.284991], [1.482959, 9.32707, 11.602587], [8.816132, 0.058986, 0.004883], [8.784034, 1.7113, 2.348445], [8.808357, -0.003004, 4.643199], [8.807016, 1.698031, 6.960233], [8.808357, -0.003004, 9.277267], [8.784034, 1.7113, 11.572021], [7.352352, 2.537882, 0.004883], [7.338613, 4.240301, 2.316828], [7.333424, 2.54881, 4.64879], [7.341946, 4.242225, 6.960233], [7.333424, 2.54881, 9.271676], [7.338613, 4.240301, 11.603639], [5.871144, 5.10341, 0.004883], [5.871144, 6.756574, 2.348445], [5.871144, 5.081553, 4.64879], [5.871144, 6.783111, 6.960233], [5.871144, 5.081553, 9.271676], [5.871144, 6.756574, 11.572021], [4.456247, 7.610527, 0.004883], [4.422021, 9.334729, 2.327322], [4.398675, 7.63479, 4.643199], [4.407083, 9.326105, 6.960233], [4.398675, 7.63479, 9.277267], [4.422021, 9.334729, 11.593144]]}, "relaxed_by_dft_angstrom": {"symbols": ["Au", "Ti", "Ti", "Ti", "Ti", "Ti", "Ti", "Ti", "Ti", "Ti", "Ti", "Ti", "Ti", "Ti", "Ti", "Ti", "Ti", "Ti", "Ti", "Ti", "Ti", "Ti", "Ti", "Ti", "Ti", "Ti", "Ti", "Ti", "Ti", "Ti", "Ti", "Ti", "Ti", "Ti", "Ti", "Ti", "Ti", "Ti", "Ti", "Ti", "Ti", "Ti", "Ti", "Ti", "Ti", "Ti", "Ti", "Ti", "Ti", "Ti", "Ti", "Ti", "Ti", "Ti", "Ti", "Ti", "Ti", "Ti", "Ti", "Ti", "Ti", "Ti", "Ti", "Ti", "Ti", "Ti", "Ti", "Ti", "Ti", "Ti", "Ti", "Ti", "Ti", "Ti", "Ti", "Ti", "Ti", "Ti", "Ti", "Ti", "Ti", "Ti", "Ti", "Ti", "Ti", "Ti", "Ti", "Ti", "Ti", "Ti", "Ti", "Ti", "Ti", "Ti", "Ti", "Ti"], "cell": [[11.7404, 0.0, 0.0], [-5.8702, 10.167485, 0.0], [0.0, 0.0, 13.9107]], "positions": [[0.000944, 0.003896, 0.004883], [0.000944, 1.690621, 2.325259], [0.000944, 0.003896, 4.582036], [0.000944, 1.68652, 6.960233], [0.000944, 0.003896, 9.33843], [0.000944, 1.690621, 11.595207], [-1.513353, 2.51806, 0.004883], [-1.46751, 4.237153, 2.321563], [-1.455436, 2.544005, 4.644543], [-1.463822, 4.2433, 6.960233], [-1.455436, 2.544005, 9.275923], [-1.46751, 4.237153, 11.598904], [-2.934047, 5.087701, 0.004883], [-2.937375, 6.783034, 2.321563], [-2.939228, 5.08471, 4.637448], [-2.930207, 6.783154, 6.960233], [-2.939228, 5.08471, 9.283018], [-2.937375, 6.783034, 11.598904], [-4.449075, 7.602879, 0.004883], [-4.408509, 9.328019, 2.325259], [-4.397647, 7.640064, 4.644543], [-4.412061, 9.330069, 6.960233], [-4.397647, 7.640064, 9.275923], [-4.408509, 9.328019, 11.595207], [2.935422, 0.058234, 0.004883], [2.964979, 1.715182, 2.362929], [2.928933, -0.004896, 4.644543], [2.936446, 1.698709, 6.960233], [2.928933, -0.004896, 9.275923], [2.964979, 1.715182, 11.557537], [1.515241, 2.51806, 0.004883], [1.469398, 4.237153, 2.321563], [1.457324, 2.544005, 4.644543], [1.46571, 4.2433, 6.960233], [1.457324, 2.544005, 9.275923], [1.469398, 4.237153, 11.598904], [0.000944, 5.052422, 0.004883], [0.000944, 6.782219, 2.294549], [0.000944, 5.098169, 4.634066], [0.000944, 6.782219, 6.960233], [0.000944, 5.098169, 9.2864], [0.000944, 6.782219, 11.625917], [-1.497104, 7.647118, 0.004883], [-1.468921, 9.326471, 2.321563], [-1.457486, 7.624245, 4.634066], [-1.465441, 9.320204, 6.960233], [-1.457486, 7.624245, 9.2864], [-1.468921, 9.326471, 11.598904], [5.871144, 0.00377, 0.004883], [5.871144, 1.705757, 2.323117], [5.871144, 0.009753, 4.637448], [5.871144, 1.693559, 6.960233], [5.871144, 0.009753, 9.283018], [5.871144, 1.705757, 11.597349], [4.408884, 2.548822, 0.004883], [4.409899, 4.236708, 2.323117], [4.408336, 2.548505, 4.652291], [4.399335, 4.242807, 6.960233], [4.408336, 2.548505, 9.268176], [4.409899, 4.236708, 11.597349], [2.935935, 5.087701, 0.004883], [2.939264, 6.783034, 2.321563], [2.941117, 5.08471, 4.637448], [2.932096, 6.783154, 6.960233], [2.941117, 5.08471, 9.283018], [2.939264, 6.783034, 11.598904], [1.498992, 7.647118, 0.004883], [1.470809, 9.326471, 2.321563], [1.459375, 7.624245, 4.634066], [1.467329, 9.320204, 6.960233], [1.459375, 7.624245, 9.2864], [1.470809, 9.326471, 11.598904], [8.806866, 0.058234, 0.004883], [8.77731, 1.715182, 2.362929], [8.813355, -0.004896, 4.644543], [8.805842, 1.698709, 6.960233], [8.813355, -0.004896, 9.275923], [8.77731, 1.715182, 11.557537], [7.333404, 2.548822, 0.004883], [7.332389, 4.236708, 2.323117], [7.333952, 2.548505, 4.652291], [7.342953, 4.242807, 6.960233], [7.333952, 2.548505, 9.268176], [7.332389, 4.236708, 11.597349], [5.871144, 5.08153, 0.004883], [5.871144, 6.748809, 2.362929], [5.871144, 5.082163, 4.652291], [5.871144, 6.781756, 6.960233], [5.871144, 5.082163, 9.268176], [5.871144, 6.748809, 11.557537], [4.450963, 7.602879, 0.004883], [4.410398, 9.328019, 2.325259], [4.399535, 7.640064, 4.644543], [4.413949, 9.330069, 6.960233], [4.399535, 7.640064, 9.275923], [4.410398, 9.328019, 11.595207]]}}, {"cell": "close-packed stack, pure, with no fault", "k_mesh": [15, 15, 6], "energy_eV": -60104.81700104462, "stress_GPa": [[-0.0911, -0.0, 0.0], [-0.0, -0.0911, 0.0], [0.0, 0.0, -0.0926]], "total_site_moment_bohr_magnetons": 0.0, "start_made_by": "the ideal lattice", "start_angstrom": {"symbols": ["Ti", "Ti", "Ti", "Ti", "Ti", "Ti", "Ti", "Ti", "Ti", "Ti", "Ti", "Ti", "Ti", "Ti", "Ti", "Ti", "Ti", "Ti", "Ti", "Ti", "Ti", "Ti", "Ti", "Ti"], "cell": [[5.87, 0.0, 0.0], [2.935, 5.083569, 0.0], [0.0, 0.0, 13.911]], "positions": [[0.0, 0.0, 0.0], [7.3375, 4.236308, 2.3185], [1.4675, 2.541785, 0.0], [5.87, 1.694523, 2.3185], [2.935, 0.0, 0.0], [4.4025, 4.236308, 2.3185], [4.4025, 2.541785, 0.0], [2.935, 1.694523, 2.3185], [0.0, 0.0, 4.637], [7.3375, 4.236308, 6.9555], [1.4675, 2.541785, 4.637], [5.87, 1.694523, 6.9555], [2.935, 0.0, 4.637], [4.4025, 4.236308, 6.9555], [4.4025, 2.541785, 4.637], [2.935, 1.694523, 6.9555], [0.0, 0.0, 9.274], [7.3375, 4.236308, 11.5925], [1.4675, 2.541785, 9.274], [5.87, 1.694523, 11.5925], [2.935, 0.0, 9.274], [4.4025, 4.236308, 11.5925], [4.4025, 2.541785, 9.274], [2.935, 1.694523, 11.5925]]}, "relaxed_by_dft_angstrom": {"symbols": ["Ti", "Ti", "Ti", "Ti", "Ti", "Ti", "Ti", "Ti", "Ti", "Ti", "Ti", "Ti", "Ti", "Ti", "Ti", "Ti", "Ti", "Ti", "Ti", "Ti", "Ti", "Ti", "Ti", "Ti"], "cell": [[5.87, 0.0, 0.0], [2.935, 5.083569, 0.0], [0.0, 0.0, 13.911]], "positions": [[-0.0, 0.0, 0.0], [7.3375, 4.236308, 2.3185], [1.4675, 2.541785, 0.0], [5.87, 1.694523, 2.3185], [2.935, 0.0, 0.0], [4.4025, 4.236308, 2.3185], [4.4025, 2.541785, 0.0], [2.935, 1.694523, 2.3185], [-0.0, 0.0, 4.637], [7.3375, 4.236308, 6.9555], [1.4675, 2.541785, 4.637], [5.87, 1.694523, 6.9555], [2.935, 0.0, 4.637], [4.4025, 4.236308, 6.9555], [4.4025, 2.541785, 4.637], [2.935, 1.694523, 6.9555], [-0.0, 0.0, 9.274], [7.3375, 4.236308, 11.5925], [1.4675, 2.541785, 9.274], [5.87, 1.694523, 11.5925], [2.935, 0.0, 9.274], [4.4025, 4.236308, 11.5925], [4.4025, 2.541785, 9.274], [2.935, 1.694523, 11.5925]]}}, {"cell": "close-packed stack, pure, with a fault", "k_mesh": [15, 15, 6], "energy_eV": -60104.166062664975, "stress_GPa": [[0.0061, 0.0, -0.0003], [0.0, 0.0061, 0.0002], [-0.0003, 0.0002, -1.2946]], "total_site_moment_bohr_magnetons": 0.0, "start_made_by": "the ideal lattice", "start_angstrom": {"symbols": ["Ti", "Ti", "Ti", "Ti", "Ti", "Ti", "Ti", "Ti", "Ti", "Ti", "Ti", "Ti", "Ti", "Ti", "Ti", "Ti", "Ti", "Ti", "Ti", "Ti", "Ti", "Ti", "Ti", "Ti"], "cell": [[5.87, 0.0, 0.0], [2.935, 5.083569, 0.0], [-1.4675, 0.847262, 13.911]], "positions": [[0.0, 0.0, 0.0], [7.3375, 4.236308, 2.3185], [1.4675, 2.541785, 0.0], [5.87, 1.694523, 2.3185], [2.935, 0.0, 0.0], [4.4025, 4.236308, 2.3185], [4.4025, 2.541785, 0.0], [2.935, 1.694523, 2.3185], [2.935, 5.083569, 4.637], [1.4675, 4.236308, 6.9555], [1.4675, 2.541785, 4.637], [-0.0, 1.694523, 6.9555], [5.87, 5.083569, 4.637], [4.4025, 4.236308, 6.9555], [4.4025, 2.541785, 4.637], [2.935, 1.694523, 6.9555], [2.935, 5.083569, 9.274], [1.4675, 4.236308, 11.5925], [1.4675, 2.541785, 9.274], [-0.0, 1.694523, 11.5925], [5.87, 5.083569, 9.274], [4.4025, 4.236308, 11.5925], [4.4025, 2.541785, 9.274], [2.935, 1.694523, 11.5925]]}, "relaxed_by_dft_angstrom": {"symbols": ["Ti", "Ti", "Ti", "Ti", "Ti", "Ti", "Ti", "Ti", "Ti", "Ti", "Ti", "Ti", "Ti", "Ti", "Ti", "Ti", "Ti", "Ti", "Ti", "Ti", "Ti", "Ti", "Ti", "Ti"], "cell": [[5.87, 0.0, 0.0], [2.935, 5.083569, 0.0], [-1.4675, 0.847262, 13.911]], "positions": [[0.000113, -6.5e-05, 0.008602], [7.337815, 4.236126, 2.331054], [1.467613, 2.541719, 0.008602], [5.870315, 1.694342, 2.331054], [2.935113, -6.5e-05, 0.008602], [4.402815, 4.236126, 2.331054], [4.402613, 2.541719, 0.008602], [2.935315, 1.694342, 2.331054], [2.935317, 5.083386, 4.650367], [1.467183, 4.236491, 6.942133], [1.467817, 2.541601, 4.650367], [-0.000317, 1.694707, 6.942133], [5.870317, 5.083386, 4.650367], [4.402183, 4.236491, 6.942133], [4.402817, 2.541601, 4.650367], [2.934683, 1.694707, 6.942133], [2.934685, 5.083751, 9.261446], [1.467387, 4.236373, 11.583898], [1.467185, 2.541966, 9.261446], [-0.000113, 1.694589, 11.583898], [5.869685, 5.083751, 9.261446], [4.402387, 4.236373, 11.583898], [4.402185, 2.541966, 9.261446], [2.934887, 1.694589, 11.583898]]}}, {"cell": "close-packed stack, one Au, with no fault", "k_mesh": [15, 15, 6], "energy_eV": -70764.77211055908, "stress_GPa": [[-0.098, -0.0, -0.0], [-0.0, -0.098, -0.0], [-0.0, -0.0, -0.0242]], "total_site_moment_bohr_magnetons": 0.0, "start_made_by": "the ideal lattice", "start_angstrom": {"symbols": ["Au", "Ti", "Ti", "Ti", "Ti", "Ti", "Ti", "Ti", "Ti", "Ti", "Ti", "Ti", "Ti", "Ti", "Ti", "Ti", "Ti", "Ti", "Ti", "Ti", "Ti", "Ti", "Ti", "Ti"], "cell": [[5.862, 0.0, 0.0], [2.931, 5.076641, 0.0], [0.0, 0.0, 13.89]], "positions": [[0.0, 0.0, 0.0], [7.3275, 4.230534, 2.315], [1.4655, 2.53832, 0.0], [5.862, 1.692214, 2.315], [2.931, 0.0, 0.0], [4.3965, 4.230534, 2.315], [4.3965, 2.53832, 0.0], [2.931, 1.692214, 2.315], [0.0, 0.0, 4.63], [7.3275, 4.230534, 6.945], [1.4655, 2.53832, 4.63], [5.862, 1.692214, 6.945], [2.931, 0.0, 4.63], [4.3965, 4.230534, 6.945], [4.3965, 2.53832, 4.63], [2.931, 1.692214, 6.945], [0.0, 0.0, 9.26], [7.3275, 4.230534, 11.575], [1.4655, 2.53832, 9.26], [5.862, 1.692214, 11.575], [2.931, 0.0, 9.26], [4.3965, 4.230534, 11.575], [4.3965, 2.53832, 9.26], [2.931, 1.692214, 11.575]]}, "relaxed_by_dft_angstrom": {"symbols": ["Au", "Ti", "Ti", "Ti", "Ti", "Ti", "Ti", "Ti", "Ti", "Ti", "Ti", "Ti", "Ti", "Ti", "Ti", "Ti", "Ti", "Ti", "Ti", "Ti", "Ti", "Ti", "Ti", "Ti"], "cell": [[5.862, 0.0, 0.0], [2.931, 5.076641, 0.0], [0.0, 0.0, 13.89]], "positions": [[0.0, -0.0, -0.0], [7.327263, 4.230397, 2.301868], [1.529725, 2.50124, -0.0], [5.862, 1.692487, 2.301868], [2.931, 0.074161, -0.0], [4.396737, 4.230397, 2.301868], [4.332275, 2.50124, -0.0], [2.931, 1.692214, 2.388985], [-0.0, -0.0, 4.550764], [7.336575, 4.235773, 6.945], [1.45401, 2.544954, 4.63178], [5.862, 1.681735, 6.945], [2.931, -0.013268, 4.63178], [4.387425, 4.235773, 6.945], [4.40799, 2.544954, 4.63178], [2.931, 1.692214, 6.945], [0.0, -0.0, 9.339236], [7.327263, 4.230397, 11.588132], [1.45401, 2.544954, 9.25822], [5.862, 1.692487, 11.588132], [2.931, -0.013268, 9.25822], [4.396737, 4.230397, 11.588132], [4.40799, 2.544954, 9.25822], [2.931, 1.692214, 11.501015]]}}, {"cell": "close-packed stack, one Au in layer 1 from a fault", "k_mesh": [15, 15, 6], "energy_eV": -70764.33930822655, "stress_GPa": [[0.2408, 0.0026, -0.0148], [0.0026, 0.2438, 0.0086], [-0.0148, 0.0086, -1.2938]], "total_site_moment_bohr_magnetons": 0.0, "start_made_by": "the ideal lattice", "start_angstrom": {"symbols": ["Au", "Ti", "Ti", "Ti", "Ti", "Ti", "Ti", "Ti", "Ti", "Ti", "Ti", "Ti", "Ti", "Ti", "Ti", "Ti", "Ti", "Ti", "Ti", "Ti", "Ti", "Ti", "Ti", "Ti"], "cell": [[5.862, 0.0, 0.0], [2.931, 5.076641, 0.0], [-1.4655, 0.846107, 13.89]], "positions": [[0.0, 0.0, 0.0], [7.3275, 4.230534, 2.315], [1.4655, 2.53832, 0.0], [5.862, 1.692214, 2.315], [2.931, 0.0, 0.0], [4.3965, 4.230534, 2.315], [4.3965, 2.53832, 0.0], [2.931, 1.692214, 2.315], [2.931, 5.076641, 4.63], [1.4655, 4.230534, 6.945], [1.4655, 2.53832, 4.63], [0.0, 1.692214, 6.945], [5.862, 5.076641, 4.63], [4.3965, 4.230534, 6.945], [4.3965, 2.53832, 4.63], [2.931, 1.692214, 6.945], [2.931, 5.076641, 9.26], [1.4655, 4.230534, 11.575], [1.4655, 2.53832, 9.26], [0.0, 1.692214, 11.575], [5.862, 5.076641, 9.26], [4.3965, 4.230534, 11.575], [4.3965, 2.53832, 9.26], [2.931, 1.692214, 11.575]]}, "relaxed_by_dft_angstrom": {"symbols": ["Au", "Ti", "Ti", "Ti", "Ti", "Ti", "Ti", "Ti", "Ti", "Ti", "Ti", "Ti", "Ti", "Ti", "Ti", "Ti", "Ti", "Ti", "Ti", "Ti", "Ti", "Ti", "Ti", "Ti"], "cell": [[5.862, 0.0, 0.0], [2.931, 5.076641, 0.0], [-1.4655, 0.846107, 13.89]], "positions": [[-0.000762, 0.00044, -0.04926], [7.339759, 4.234345, 2.311471], [1.472161, 2.534474, 0.034899], [5.864829, 1.679692, 2.311471], [2.93017, 0.006699, 0.036236], [4.388183, 4.235336, 2.307598], [4.390283, 2.53569, 0.036236], [2.9309, 1.692272, 2.433814], [2.933855, 5.074992, 4.554044], [1.470613, 4.235607, 6.92698], [1.452491, 2.545831, 4.652021], [-0.001837, 1.685249, 6.92698], [5.861605, 5.060555, 4.649262], [4.391489, 4.233427, 6.919579], [4.410233, 2.546706, 4.649262], [2.932314, 1.691455, 6.953279], [2.913348, 5.086832, 9.25392], [1.466677, 4.194216, 11.560275], [1.464578, 2.538853, 9.285812], [0.032041, 1.709353, 11.560275], [5.878777, 5.088386, 9.271413], [4.393748, 4.232123, 11.472107], [4.394717, 2.517918, 9.271413], [2.895827, 1.712521, 11.570912]]}}, {"cell": "close-packed stack, one Au in layer 2 from a fault", "k_mesh": [15, 15, 6], "energy_eV": -70764.33426284877, "stress_GPa": [[0.0808, 0.0079, 0.001], [0.0079, 0.0899, -0.0006], [0.001, -0.0006, -0.932]], "total_site_moment_bohr_magnetons": 0.0, "start_made_by": "the ideal lattice", "start_angstrom": {"symbols": ["Ti", "Au", "Ti", "Ti", "Ti", "Ti", "Ti", "Ti", "Ti", "Ti", "Ti", "Ti", "Ti", "Ti", "Ti", "Ti", "Ti", "Ti", "Ti", "Ti", "Ti", "Ti", "Ti", "Ti"], "cell": [[5.862, 0.0, 0.0], [2.931, 5.076641, 0.0], [-1.4655, 0.846107, 13.89]], "positions": [[0.0, 0.0, 0.0], [7.3275, 4.230534, 2.315], [1.4655, 2.53832, 0.0], [5.862, 1.692214, 2.315], [2.931, 0.0, 0.0], [4.3965, 4.230534, 2.315], [4.3965, 2.53832, 0.0], [2.931, 1.692214, 2.315], [2.931, 5.076641, 4.63], [1.4655, 4.230534, 6.945], [1.4655, 2.53832, 4.63], [0.0, 1.692214, 6.945], [5.862, 5.076641, 4.63], [4.3965, 4.230534, 6.945], [4.3965, 2.53832, 4.63], [2.931, 1.692214, 6.945], [2.931, 5.076641, 9.26], [1.4655, 4.230534, 11.575], [1.4655, 2.53832, 9.26], [0.0, 1.692214, 11.575], [5.862, 5.076641, 9.26], [4.3965, 4.230534, 11.575], [4.3965, 2.53832, 9.26], [2.931, 1.692214, 11.575]]}, "relaxed_by_dft_angstrom": {"symbols": ["Ti", "Au", "Ti", "Ti", "Ti", "Ti", "Ti", "Ti", "Ti", "Ti", "Ti", "Ti", "Ti", "Ti", "Ti", "Ti", "Ti", "Ti", "Ti", "Ti", "Ti", "Ti", "Ti", "Ti"], "cell": [[5.862, 0.0, 0.0], [2.931, 5.076641, 0.0], [-1.4655, 0.846107, 13.89]], "positions": [[0.032563, 0.017002, 0.017561], [7.328518, 4.229946, 2.2823], [1.467057, 2.501619, 0.017561], [5.793594, 1.731708, 2.344462], [2.90005, 0.017869, 0.021585], [4.395782, 4.152442, 2.344133], [4.395219, 2.53906, -0.045519], [2.998271, 1.731881, 2.344133], [2.924839, 5.074632, 4.612834], [1.465841, 4.230338, 6.849286], [1.464159, 2.54466, 4.612834], [0.012626, 1.684924, 6.942359], [5.867754, 5.073319, 4.609093], [4.394012, 4.245905, 6.93621], [4.396393, 2.538382, 4.72334], [2.916444, 1.686683, 6.93621], [2.927057, 5.077675, 9.246267], [1.451817, 4.238434, 11.570375], [1.462633, 2.541219, 9.246267], [-0.001139, 1.692871, 11.621451], [5.866234, 5.074197, 9.233815], [4.411864, 4.235806, 11.584482], [4.400294, 2.53613, 9.264479], [2.934116, 1.676272, 11.584482]]}}, {"cell": "close-packed stack, one Au in layer 3 from a fault", "k_mesh": [15, 15, 6], "energy_eV": -70764.14010557174, "stress_GPa": [[0.0141, -0.0108, 0.0072], [-0.0108, 0.0017, -0.0042], [0.0072, -0.0042, -1.1231]], "total_site_moment_bohr_magnetons": 0.0, "start_made_by": "the ideal lattice", "start_angstrom": {"symbols": ["Ti", "Ti", "Ti", "Ti", "Ti", "Ti", "Ti", "Ti", "Au", "Ti", "Ti", "Ti", "Ti", "Ti", "Ti", "Ti", "Ti", "Ti", "Ti", "Ti", "Ti", "Ti", "Ti", "Ti"], "cell": [[5.862, 0.0, 0.0], [2.931, 5.076641, 0.0], [-1.4655, 0.846107, 13.89]], "positions": [[0.0, 0.0, 0.0], [7.3275, 4.230534, 2.315], [1.4655, 2.53832, 0.0], [5.862, 1.692214, 2.315], [2.931, 0.0, 0.0], [4.3965, 4.230534, 2.315], [4.3965, 2.53832, 0.0], [2.931, 1.692214, 2.315], [2.931, 5.076641, 4.63], [1.4655, 4.230534, 6.945], [1.4655, 2.53832, 4.63], [0.0, 1.692214, 6.945], [5.862, 5.076641, 4.63], [4.3965, 4.230534, 6.945], [4.3965, 2.53832, 4.63], [2.931, 1.692214, 6.945], [2.931, 5.076641, 9.26], [1.4655, 4.230534, 11.575], [1.4655, 2.53832, 9.26], [0.0, 1.692214, 11.575], [5.862, 5.076641, 9.26], [4.3965, 4.230534, 11.575], [4.3965, 2.53832, 9.26], [2.931, 1.692214, 11.575]]}, "relaxed_by_dft_angstrom": {"symbols": ["Ti", "Ti", "Ti", "Ti", "Ti", "Ti", "Ti", "Ti", "Au", "Ti", "Ti", "Ti", "Ti", "Ti", "Ti", "Ti", "Ti", "Ti", "Ti", "Ti", "Ti", "Ti", "Ti", "Ti"], "cell": [[5.862, 0.0, 0.0], [2.931, 5.076641, 0.0], [-1.4655, 0.846107, 13.89]], "positions": [[-0.002155, 0.001244, 0.110826], [7.32348, 4.224469, 2.341602], [1.451596, 2.546348, -0.00622], [5.865242, 1.698728, 2.341602], [2.930206, -0.016125, 0.00039], [4.400739, 4.228086, 2.344715], [4.410067, 2.54707, 0.00039], [2.929547, 1.693052, 2.255974], [2.927803, 5.078487, 4.626219], [1.467811, 4.228879, 6.920194], [1.531061, 2.500469, 4.645832], [0.002589, 1.691039, 6.920194], [5.861121, 5.152473, 4.64505], [4.394741, 4.23155, 6.913808], [4.330388, 2.501165, 4.64505], [2.929407, 1.693134, 7.011274], [2.929857, 5.077301, 9.155334], [1.469358, 4.238977, 11.568548], [1.454024, 2.544946, 9.262079], [-0.005383, 1.684651, 11.568548], [5.86567, 5.064753, 9.249338], [4.393592, 4.232213, 11.53717], [4.40863, 2.541086, 9.249338], [2.936609, 1.688975, 11.592743]]}}], "run_times": ["r²SCAN lattice constants in the DFT code (2 atoms): 86 s on 16 vCPUs (Intel Xeon).", "r²SCAN equation of state in the DFT code (2 atoms): 23 s on 16 vCPUs (Intel Xeon).", "vibrations with the learned potential PET-MAD (96 atoms): 45 s on 16 vCPUs (AMD EPYC).", "search for sites, and vibrations, with the learned potential PET-MAD (96 atoms): 113 s on 16 vCPUs (AMD EPYC).", "r²SCAN relaxation, 4 runs (24 to 96 atoms): 23 to 303 s each on 16 vCPUs (AMD EPYC).", "r²SCAN relaxation, 4 runs (24 atoms): 283 to 502 s each on 60 vCPUs (AMD EPYC).", "search for states of lower symmetry with the learned potential PET-MAD (24 atoms): 19 s on 16 vCPUs (Intel Xeon)."]}